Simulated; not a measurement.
{"formula": "TiPdZn6", "space_group": "P4/mmm", "property": "orbital make-up of the electronic states", "method": {"name": "r²SCAN, with Löwdin's projections of the states", "program": "our DFT code", "known_error": "In our tests on 61 crystals, our DFT code and VASP agreed within 0.05 eV on a centre and 1 point on a share nine times in ten, but another choice of orbitals often changes a share by 10 to 60% of itself, and typically moves a centre by 0.1 eV, or by 0.3 for an early metal's d and 0.7 for a metal's p."}, "notes": ["Our DFT code projects the states on free atoms' orbitals, made orthogonal by Löwdin's method, and our own script averages over energy, so counts and shares are approximate.", "A shell's centre is the mean energy of the middle 80% of its filled states, over all its element's atoms, and its marks are the means around their 10% and 90% points. Its count includes its share of the bonds, so a formally empty shell has one too.", "In our tests against measurement (in arXiv:1505.05245 and arXiv:2007.11150), r²SCAN put the d states of Zn and Cd 1.6 to 3.2 eV too high.", "Energies are from the Fermi level, and states are counted down to −12 eV, or −17 for Ti 3d and Zn 3d. A shell may have gaps between its marks, so its centre is a mean and needn't be a level. Weight in a distant band can pull a mark far out, and the centre too.", "Densities of states are of both spins, and are converged to about 5%, except beside narrow peaks and in dips. Those at the Fermi level are averaged over about 0.1 eV, so beside a steep edge they take in its tail.", "The rest of the states lies in shells that aren't named, such as most elements' outer s, or in no orbital, as between the atoms. Most metals' empty p shells aren't projected on, so their neighbours' counts and shares take in part of that weight."], "values": {"filled_shells": {"Ti 3d": {"electrons_per_atom": 3.5, "centre_eV": -1.46, "lower_mark_eV": -5.1, "upper_mark_eV": -0.3}, "Pd 4d": {"electrons_per_atom": 9.6, "centre_eV": -3.7, "lower_mark_eV": -5.7, "upper_mark_eV": -2.4}, "Zn 3d": {"electrons_per_atom": 10.0, "centre_eV": -7.71, "lower_mark_eV": -8.3, "upper_mark_eV": -7.1}}, "states_at_the_fermi_level_per_eV_per_atom": 0.29, "mean_states_per_eV_per_atom_in_ranges_from_the_fermi_level": {"−1.5 to 0 eV": 0.4, "−0.3 to 0 eV": 0.27, "0 to 0.3 eV": 0.34, "0 to 1.5 eV": 0.41}, "shares_at_the_fermi_level_percent": {"Ti 3d": 54, "Pd 4d": 5, "Zn 3d": 2, "the rest": 39}, "states_at_the_fermi_level_per_eV_per_atom_of_its_element": {"Ti 3d": 1.24, "Pd 4d": 0.11, "Zn 3d": 0.008}}, "structure": {"cell": {"a": 3.958, "c": 7.242}, "sites": [["Ti", "1a", 0, 0, 0], ["Pd", "1b", 0, 0, 0.5], ["Zn", "1c", 0.5, 0.5, 0], ["Zn", "1d", 0.5, 0.5, 0.5], ["Zn", "4i", 0, 0.5, 0.2538]], "relaxed_in": "r²SCAN", "starting_structure": "a calculated one from the Alexandria database"}, "ground_state": {"method": "r²SCAN", "program": "our DFT code", "energy_above_hull_meV_per_atom": 9, "magnetic_order": "none"}, "notes_on_the_results": {"notes": ["Within 1.5 eV of the Fermi level the density of states, per eV and atom and averaged over about 0.1 eV, is highest (0.52) at +0.75 eV. Within 1.5 eV of the Fermi level it is lowest (0.26) at −0.15 eV."]}, "run_times": {"this_property": ["Our DFT code, r²SCAN single point with density of states (8 atoms, 405 k-points, 2,601-point k-mesh for the density of states): 10 s on 16 vCPUs (AMD EPYC)."]}}